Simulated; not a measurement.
{"formula": "NaCr2ThO8", "space_group": "I-4m2", "property": "electric field gradients and quadrupole couplings", "method": {"name": "r²SCAN+U (U = 1 eV on Cr)", "program": "our DFT code", "known_error": "In our tests on 74 crystals, none a known magnet or with a U, 83 quadrupole couplings lay typically 10% from the measured ones, but small ones can be far off, and in four salts with nearly degenerate d orbitals Fe's Mössbauer splittings were mostly 1.6 to 3 times too large."}, "notes": ["The gradients are for atoms at rest. Vzz is the tensor's principal value of largest size. A coupling is the size of eQVzz/h, for the isotope's tabulated quadrupole moment Q (Stone, IAEA, INDC(NDS)-0833, 2021). A site's number counts its element's sites in the structure's order.", "Spin–orbit coupling is left out, which can move the gradients at and beside Th. In our tests it moved some heavy elements' by next to nothing, and Bi's in Bi₂Se₃ by over half.", "We haven't compared a gradient at Th with measurement, so the known error doesn't cover it.", "The gradients are those of the magnetic state, whose order, uneven filling of the orbitals or slight distortion can give a site a gradient or an asymmetry that the structure's symmetry forbids. Where it makes a site's atoms differ, the largest is given. An NQR line leaves out the hyperfine field of that order, which would split it.", "The remaining notes are on the crystal's structure and ground state.", "r²SCAN+U can choose the wrong magnetic order, or give one to a crystal that really has none."], "caution": "Some of these results are doubtful; see the notes after them.", "structure": {"cell": {"a": 7.187, "c": 6.429}, "sites": [["Na", "2a", 0, 0, 0], ["Cr", "2b", 0, 0, 0.5], ["Cr", "2c", 0, 0.5, 0.25], ["Th", "2d", 0, 0.5, 0.75], ["O", "8i", 0.1873, 0, 0.3403], ["O", "8i", 0.3229, 0, 0.9113]], "relaxed_in": "r²SCAN+U (U = 1 eV on Cr)", "starting_structure": "a calculated one from the Alexandria database"}, "values": {"sites": {"Na": {"Vzz_1e21_V_per_m2": 0.33, "asymmetry": 0.0, "Vzz_axis": "along c", "isotope": "23Na", "quadrupole_coupling_size_MHz": 0.827, "highest_NQR_line_MHz": 0.413}, "Cr1": {"Vzz_1e21_V_per_m2": 8.38, "asymmetry": 0.0, "isotope": "53Cr", "quadrupole_coupling_size_MHz": 30.4, "highest_NQR_line_MHz": 15.2}, "Cr2": {"Vzz_1e21_V_per_m2": -3.02, "asymmetry": 0.0, "isotope": "53Cr", "quadrupole_coupling_size_MHz": 11.0, "highest_NQR_line_MHz": 5.48}, "Th": {"Vzz_1e21_V_per_m2": 29.5, "asymmetry": 0.0, "isotope": "229Th", "quadrupole_coupling_size_MHz": 2215, "highest_NQR_line_MHz": 665}, "O1": {"Vzz_1e21_V_per_m2": 4.65, "asymmetry": 0.92, "isotope": "17O", "quadrupole_coupling_size_MHz": 2.88, "highest_NQR_line_MHz": 0.771}, "O2": {"Vzz_1e21_V_per_m2": 3.15, "asymmetry": 0.52, "isotope": "17O", "quadrupole_coupling_size_MHz": 1.95, "highest_NQR_line_MHz": 0.557}}}, "ground_state": {"method": "r²SCAN+U", "program": "our DFT code", "energy_above_hull_meV_per_atom": 19, "magnetic_order": "antiferromagnetic"}, "repeats": [{"of": "a calculation of field gradients", "report": ["Electric field gradients at Na, by VASP in r²SCAN+U, for the crystal at rest. Vzz is the tensor's principal value of largest size, in 10²¹ V/m², and η its asymmetry. C_Q is the size of eQVzz/h, for ²³Na, which has spin 3/2 and Q = +104 mb. Every atom is held where it was in our DFT code's calculation of the field gradients.", "Na: Vzz = +0.34 along c and η = 0, so ²³Na has C_Q = 0.847 MHz and its NQR line at 0.424 MHz.", "Vzz at other sites: Cr1 +7.76, Cr2 −3.50, Th +26.3, O1 +4.65 (with η = 0.94, so of unsure sign), O2 +3.21.", "Spin–orbit coupling is left out, which can move the gradients at and beside Th.", "VASP can't search for the lowest filling of the d orbitals, so it was started from the one that our DFT code found, and kept that.", "In our tests in r²SCAN, gradients of under 10²¹ V/m² differed between the two codes by 0.09 × 10²¹ or more at one site in ten.", "The number of sites follows from the structure, which the repeat holds, so it isn't checked."], "run_times": {"this_calculation": ["Our DFT code, r²SCAN+U single point, 4 runs (24 atoms, spin-polarised): from 26 s (3×3×3 k-mesh, light settings) to 44 s (36 k-points) on 4 vCPUs (Intel Xeon), summing to 2.4 min.", "Our DFT code, r²SCAN+U single point (24 atoms, 108 k-points, spin-polarised): 29 s on 16 vCPUs (Intel Xeon).", "Our DFT code, r²SCAN+U search for the lowest filling of the orbitals, 2 runs (24 atoms, 8 k-points, spin-polarised, light settings): 29 s to 3.0 min each on 4 vCPUs (Intel Xeon)."]}}], "notes_on_the_results": {"notes": ["Where the asymmetry is near 1, Vzz's sign and axis say little.", "The remaining notes are on the crystal's structure and ground state.", "The electrons with a U may settle in several states, and this is the lowest that a search found in this cell.", "In our tests on oxides of tetravalent or pentavalent Cr, so narrow a gap in r²SCAN with a U was typically a quarter of HSE06's. So it may be several times too narrow, though the only one that we could set against measurement was too wide."]}, "run_times": {"this_property": ["Our DFT code, r²SCAN+U single point with electric field gradients (24 atoms, 108 k-points, spin-polarised): 44 s on 16 vCPUs (Intel Xeon)."]}}